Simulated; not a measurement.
{"formula": "NaAlH4", "space_group": "Cmcm", "property": "band gap", "method": {"name": "HSE06, without phonons or spin–orbit coupling, but for the values that name the coupling", "program": "dft"}, "notes": ["Coordinates of k are in the reciprocal axes of the conventional cell."], "caution": "The crystal's structure or ground state is in some doubt; see the notes after the results.", "structure": {"cell": {"a": 7.028, "b": 6.398, "c": 6.996}, "sites": [["Na", "4c", 0, 0.1377, 0.25], ["Al", "4c", 0, 0.6463, 0.25], ["H", "8f", 0, 0.2006, 0.566], ["H", "8g", 0.1858, 0.4951, 0.25]], "relaxed_in": "r²SCAN", "starting_structure": "a calculated one from the Alexandria database"}, "values": {"band_gap_eV": 6.03, "gap_type": "indirect", "valence_top_at": "Γ", "conduction_bottom_at": "zone-boundary point k = (1, 0, 0)", "least_direct_gap_eV": 6.19, "least_direct_gap_at": "Γ", "band_gap_with_spin_orbit_eV": 6.03}, "ground_state": {"method": "r²SCAN", "program": "dft", "energy_above_hull_meV_per_atom": 16, "band_gap_eV": 5.45, "magnetic_order": "none"}, "notes_on_the_results": {"notes": ["Spin–orbit coupling doesn't change the gap in r²SCAN on this structure, and so is taken not to change HSE06's.", "The remaining notes are on the crystal's structure and ground state.", "The crystal lies 16 meV per atom above another structure of this formula, a measured one (COD 4031694) in space group I4_1/a."], "on_the_method": {"known_error": "In our tests on 19 crystals other than halides to which it gave over 6 eV, HSE06 missed the measured gap, mostly an edge of absorption, by 0.65 eV on average, and was usually too narrow."}}, "run_times": {"this_property": ["HSE06 single point with band energies (12 atoms, 32 k-points, bands at 1 k-point): 8 s on 16 vCPUs (Intel Xeon).", "r²SCAN+SOC single point with band energies (12 atoms, 72 k-points, with a search for the band edges over many further k-points): 6 s on 16 vCPUs (Intel Xeon).", "Together these used 3.7 vCPU-minutes.", "Of these, the runs added for a study of the band edges with spin–orbit coupling (methods run: r²SCAN+SOC) used 96 vCPU-seconds.", "A calculation may also rest on runs that weren't added for it."]}}